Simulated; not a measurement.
{"material": "amorphous SiO₂/largely crystalline HfO₂ with an oxide layer of 75% Te and 25% Dy", "family": "dipole layers between amorphous silica and largely crystalline hafnia", "design": {"dopant": "Te", "codopant": "Dy", "share": 25}, "added_cations_1e14_per_cm2": {"Dy": 1.81, "Te": 5.44}, "method": "Learned potentials made this structure. NEP89 quenched the two films, and PET-MAD relaxed them, and then, with every mass set to 25 u, melted the middle of the stack at 5000 K, held it at 3200 K for 4.5 ps, cooled it to 1400 K in 9 ps and then to 100 K, and relaxed it. r²SCAN in our DFT code at 500 eV (PAW, Γ point, dipole correction) then relaxed it for up to 12 steps, towards 0.12 eV/Å. Atoms tagged 0 stayed where the potentials put them, and those tagged 2 moved as one body. The undoped stacks' and crystalline oxides' values were calculated beforehand in our DFT code, with the same PAW files. A threshold shift is the vacuum step of a blank, which is the same stack with a layer of HfO₂, less this stack's. The learned potential is poor for open 4f shells, so it melted Y in place of Dy, and only the DFT relaxation tells the two apart. There Dy is trivalent, with its 4f electrons held in the core, so their levels are left out of the gap.", "check_against_measurements": "This method missed its check: for six elements, differences between mean shifts were 0.32 V off, where 0.25 was allowed and predicting no change gives 0.44. That supports a large change's direction, and not its size. The other quantities are unchecked. Measured with Dy alone, in other stacks: about −0.25 V from a 1 nm cap, of which an unknown share reached the interface (Van Elshocht et al., Journal of Vacuum Science and Technology B 27, 209, 2009). No measured shift was compared for Te.", "limits": "There is no silicon channel, gate metal or fixed charge, and the layer was put at the interface by hand. The potentials have no explicit long-range electrostatics. PET-MAD's energies favour large dipoles more than r²SCAN's do, so it probably exaggerates differences between layers. The slab's free faces can set its gap. The melt's height is fixed by an assumed volume for each oxide, which the added thickness mostly repeats.", "note": "This is one small glass. Its step scatters from glass to glass by 0.6 to 1.2 V, depending on the layer, so only the mean of many is a prediction. A state's shares are as our DFT code divides it among the atoms, and another division would give other shares.", "caution": "Some of these results are doubtful; see the notes after them.", "zero_of_the_shifts": "The blank only adds HfO₂ to HfO₂, which should shift nothing, yet its vacuum step lies 0.26 ± 0.05 V from that of the stack with no layer, for an unknown cause. So the zero of these shifts is unsure by about that much, and those from the blank were mostly more negative than the measured ones.", "threshold_shift_of_all_cells_V": {"mean": -0.775, "standard_error": 0.076, "cells": 127, "mean_from_the_stack_with_no_layer": -0.503}, "r2SCAN": {"vacuum_step_hafnia_less_silica_eV": -1.823, "slab_gap_eV": 3.131, "highest_filled_state_shares": {"O": 0.77, "Si": 0.02, "Hf": 0.01, "Te": 0.2, "Dy": 0.0}, "lowest_empty_state_shares": {"O": 0.42, "Si": 0.0, "Hf": 0.08, "Te": 0.5, "Dy": 0.0}, "threshold_shift_V": -0.101, "largest_force_left_eV_per_angstrom": 0.078, "dopants": {"Dy": {"effective_coordination_number": 6.14, "oxygen_bond_angstrom": 2.308, "share_of_its_oxygens_on_Si": 0.08, "share_of_its_oxygens_on_Hf": 0.75}, "Te": {"effective_coordination_number": 3.59, "oxygen_bond_angstrom": 1.957, "share_of_its_oxygens_on_Si": 0.24, "share_of_its_oxygens_on_Hf": 0.62}}, "Si_O_Si_bridges": 45, "oxygens_on_one_Si": 6, "O_O_bonds": 0}, "structure_from_the_learned_potentials": {"cell_angstrom": [10.5, 10.5, 30.0], "elements": "O O O O O Si O Si O O O O Si O Si O Si O Si O O O O Si O Si Si Si O Si O O O Si O Si Si O Si Si O O Si O O Si O Si O O O O O O O Si Si O O O O Si O O O O O O Si O O Si O O O O Hf O Hf Hf Hf Hf O O O O O O O Hf O O O O O O Hf O Hf Hf O O O O O O Hf O O O O Hf O Hf O O O Hf O Hf O O O O Hf O O O O O Hf Hf Hf O O Hf Hf O O Hf O Hf Hf Hf O Te Te O Te Dy O O O O Te O Dy O O O Te O O O O Te O", "tags": "11101000101010011001111111101001000111111101001000110011101000000100001011211122222121222121112122121111212211212121222222112212221211111211211211111111111111111111111", "positions_angstrom": [[4.01, 1.964, 10.244], [2.495, 7.686, 9.972], [5.78, 6.096, 11.607], [7.817, 4.798, 8.105], [10.293, 3.899, 12.227], [1.522, 1.25, 6.354], [5.402, 3.393, 7.848], [4.64, 0.647, 6.485], [6.306, 9.662, 12.938], [2.52, 8.545, 5.534], [4.172, 4.759, 9.87], [1.077, 5.396, 6.835], [4.355, 0.537, 9.529], [9.558, 6.74, 8.066], [8.636, 4.002, 6.949], [9.53, 1.065, 9.64], [2.104, 6.823, 11.28], [3.071, 0.876, 6.24], [10.462, 2.067, 8.708], [6.072, 5.776, 17.263], [1.245, 5.562, 10.755], [7.734, 6.656, 10.079], [4.64, 1.087, 12.642], [8.728, 3.545, 12.598], [8.282, 2.276, 11.642], [1.369, 1.373, 13.031], [4.992, 10.035, 12.125], [1.106, 8.886, 6.252], [7.91, 4.916, 12.297], [4.436, 5.568, 5.853], [0.708, 10.421, 5.791], [0.723, 3.017, 9.84], [4.964, 9.688, 5.852], [10.241, 6.297, 6.647], [1.336, 2.779, 5.749], [7.826, 9.131, 12.964], [4.506, 5.159, 11.407], [8.601, 10.08, 11.832], [3.929, 2.308, 11.837], [9.214, 0.977, 11.265], [3.33, 6.067, 12.022], [9.461, 4.845, 9.969], [2.011, 4.146, 6.381], [0.077, 1.173, 12.118], [1.316, 8.785, 7.878], [4.153, 4.334, 8.333], [2.401, 2.435, 12.373], [5.995, 3.208, 6.324], [0.04, 7.7, 5.869], [4.352, 5.691, 7.474], [1.369, 7.758, 12.414], [8.248, 9.228, 14.507], [7.597, 3.036, 6.218], [9.241, 5.176, 5.979], [2.957, 10.227, 9.409], [0.26, 4.302, 10.714], [7.371, 6.303, 11.636], [9.753, 3.099, 7.69], [7.856, 7.567, 12.497], [5.626, 4.54, 5.459], [3.855, 8.33, 7.773], [4.02, 8.399, 6.143], [4.667, 7.1, 5.407], [5.421, 1.825, 5.72], [1.115, 1.322, 7.899], [5.334, 10.229, 10.532], [2.792, 3.655, 7.734], [5.012, 0.698, 8.07], [2.661, 8.774, 8.795], [3.067, 4.83, 5.339], [4.653, 3.721, 12.165], [8.626, 5.834, 9.035], [0.522, 0.458, 19.093], [5.932, 5.516, 20.635], [2.248, 2.023, 24.66], [0.844, 9.162, 14.991], [3.999, 9.315, 20.67], [4.034, 0.036, 19.1], [7.498, 8.421, 24.233], [2.246, 5.835, 23.137], [0.498, 8.422, 24.235], [0.498, 3.171, 24.235], [7.498, 6.948, 22.844], [9.17, 0.249, 20.972], [0.497, 9.673, 22.65], [0.406, 5.48, 19.024], [0.498, 1.7, 22.845], [5.749, 7.276, 24.659], [0.498, 4.422, 22.652], [0.891, 9.457, 16.965], [9.246, 9.715, 24.606], [3.238, 2.587, 15.755], [9.409, 3.018, 20.278], [1.405, 2.82, 17.903], [9.247, 2.023, 24.658], [7.369, 0.037, 18.873], [3.998, 8.421, 24.236], [7.497, 1.698, 22.844], [5.77, 1.501, 19.307], [5.747, 5.834, 23.137], [4.241, 10.267, 15.269], [8.13, 5.199, 18.788], [5.719, 8.478, 17.285], [0.945, 1.852, 14.545], [2.247, 7.274, 24.661], [7.334, 1.108, 15.923], [5.747, 0.585, 23.134], [9.248, 7.274, 24.66], [5.765, 0.279, 21.003], [4.078, 2.635, 19.046], [3.996, 4.421, 22.654], [0.394, 9.563, 20.535], [7.497, 9.672, 22.649], [5.71, 6.925, 19.029], [3.996, 9.671, 22.651], [7.267, 2.752, 18.822], [2.245, 9.716, 24.609], [2.247, 0.586, 23.135], [0.498, 6.949, 22.846], [9.248, 0.586, 23.134], [5.747, 2.025, 24.659], [5.747, 4.466, 24.611], [5.784, 2.984, 20.848], [9.205, 5.547, 21.02], [7.497, 3.17, 24.235], [3.998, 1.699, 22.846], [8.73, 6.907, 16.891], [3.997, 6.947, 22.849], [7.495, 4.422, 22.652], [2.244, 4.466, 24.612], [7.534, 4.044, 20.464], [9.248, 5.835, 23.136], [7.526, 9.363, 20.547], [2.114, 3.052, 20.514], [9.324, 8.232, 20.835], [2.374, 1.419, 19.132], [4.034, 4.078, 20.469], [9.247, 4.464, 24.608], [2.284, 0.291, 20.987], [4.017, 9.502, 17.246], [5.748, 9.716, 24.608], [0.451, 4.208, 20.563], [9.375, 6.876, 19.326], [3.998, 3.17, 24.236], [3.874, 8.925, 12.342], [4.898, 1.535, 15.467], [7.809, 5.255, 16.897], [2.308, 5.619, 20.948], [1.339, 3.114, 16.047], [7.688, 9.107, 16.655], [7.579, 7.832, 19.052], [2.123, 8.252, 20.636], [9.81, 2.476, 16.454], [5.177, 1.042, 17.253], [2.381, 8.723, 13.801], [9.511, 10.4, 16.821], [9.104, 1.466, 18.6], [2.094, 10.454, 13.091], [5.745, 8.247, 20.722], [8.542, 3.085, 14.141], [2.345, 6.755, 19.251], [0.179, 8.36, 18.653], [3.923, 5.507, 18.993], [2.524, 8.237, 16.932], [3.964, 7.989, 19.028], [9.008, 1.27, 15.09], [2.294, 0.329, 17.271]]}, "structure_after_r2SCAN": {"cell_angstrom": [10.5, 10.5, 30.0], "elements": "O O O O O Si O Si O O O O Si O Si O Si O Si O O O O Si O Si Si Si O Si O O O Si O Si Si O Si Si O O Si O O Si O Si O O O O O O O Si Si O O O O Si O O O O O O Si O O Si O O O O Hf O Hf Hf Hf Hf O O O O O O O Hf O O O O O O Hf O Hf Hf O O O O O O Hf O O O O Hf O Hf O O O Hf O Hf O O O O Hf O O O O O Hf Hf Hf O O Hf Hf O O Hf O Hf Hf Hf O Te Te O Te Dy O O O O Te O Dy O O O Te O O O O Te O", "tags": "11101000101010011001111111101001000111111101001000110011101000000100001011211122222121222121112122121111212211212121222222112212221211111211211211111111111111111111111", "positions_angstrom": [[4.057, 1.981, 10.183], [2.532, 7.67, 9.956], [5.776, 6.144, 11.602], [7.817, 4.798, 8.105], [10.311, 3.941, 12.211], [1.522, 1.25, 6.354], [5.402, 3.393, 7.848], [4.64, 0.647, 6.485], [6.45, 9.765, 12.889], [2.52, 8.545, 5.534], [4.177, 4.774, 9.866], [1.077, 5.396, 6.835], [4.372, 0.526, 9.519], [9.558, 6.74, 8.066], [8.636, 4.002, 6.949], [9.538, 1.057, 9.607], [2.128, 6.801, 11.246], [3.071, 0.876, 6.24], [10.462, 2.067, 8.708], [6.392, 6.002, 16.907], [1.261, 5.563, 10.7], [7.719, 6.677, 10.041], [4.718, 1.119, 12.559], [8.738, 3.588, 12.535], [8.324, 2.283, 11.614], [1.478, 1.342, 12.907], [5.107, 10.056, 12.09], [1.106, 8.886, 6.252], [7.904, 4.938, 12.22], [4.436, 5.568, 5.853], [0.708, 10.421, 5.791], [0.727, 3.018, 9.832], [4.964, 9.688, 5.852], [10.241, 6.297, 6.647], [1.336, 2.779, 5.749], [7.941, 9.158, 12.884], [4.533, 5.174, 11.394], [8.707, 10.061, 11.728], [3.997, 2.334, 11.764], [9.265, 0.992, 11.227], [3.329, 6.037, 12.017], [9.46, 4.848, 9.967], [2.011, 4.146, 6.381], [0.123, 1.232, 12.075], [1.316, 8.785, 7.878], [4.153, 4.334, 8.333], [2.463, 2.458, 12.272], [5.995, 3.208, 6.324], [0.04, 7.7, 5.869], [4.352, 5.691, 7.474], [1.42, 7.756, 12.372], [8.456, 9.26, 14.385], [7.597, 3.036, 6.218], [9.241, 5.176, 5.979], [2.969, 10.219, 9.428], [0.273, 4.311, 10.688], [7.367, 6.336, 11.595], [9.753, 3.099, 7.69], [7.888, 7.586, 12.451], [5.626, 4.54, 5.459], [3.855, 8.33, 7.773], [4.02, 8.399, 6.143], [4.667, 7.1, 5.407], [5.421, 1.825, 5.72], [1.115, 1.322, 7.899], [5.392, 10.233, 10.487], [2.792, 3.655, 7.734], [5.012, 0.698, 8.07], [2.661, 8.774, 8.795], [3.067, 4.83, 5.339], [4.726, 3.734, 12.131], [8.626, 5.834, 9.035], [0.828, 0.591, 18.762], [6.22, 5.697, 20.351], [2.543, 2.203, 24.342], [0.962, 9.279, 14.81], [4.27, 9.483, 20.358], [4.313, 0.21, 18.802], [7.793, 8.6, 23.915], [2.541, 6.014, 22.82], [0.793, 8.602, 23.918], [0.793, 3.35, 23.917], [7.793, 7.127, 22.527], [9.46, 0.439, 20.636], [0.792, 9.852, 22.333], [0.666, 5.655, 18.726], [0.793, 1.879, 22.528], [6.044, 7.455, 24.341], [0.793, 4.602, 22.335], [1.146, 9.693, 16.75], [9.541, 9.894, 24.289], [3.505, 2.807, 15.422], [9.689, 3.204, 19.992], [1.681, 3.009, 17.602], [9.542, 2.203, 24.341], [7.638, 0.213, 18.581], [4.293, 8.6, 23.919], [7.792, 1.878, 22.527], [6.05, 1.685, 19.003], [6.042, 6.014, 22.819], [4.516, 10.502, 14.999], [8.368, 5.378, 18.494], [5.956, 8.662, 17.047], [1.206, 1.746, 14.482], [2.542, 7.454, 24.344], [7.525, 1.122, 15.75], [6.042, 0.765, 22.817], [9.542, 7.453, 24.343], [6.045, 0.454, 20.697], [4.356, 2.822, 18.773], [4.29, 4.6, 22.336], [0.673, 9.722, 20.227], [7.792, 9.851, 22.332], [5.984, 7.112, 18.7], [4.291, 9.85, 22.334], [7.545, 2.931, 18.53], [2.54, 9.895, 24.292], [2.542, 0.765, 22.818], [0.793, 7.128, 22.528], [9.543, 0.766, 22.816], [6.042, 2.204, 24.342], [6.042, 4.646, 24.294], [6.07, 3.157, 20.558], [9.49, 5.732, 20.716], [7.792, 3.35, 23.918], [4.293, 1.878, 22.529], [9.073, 7.038, 16.64], [4.292, 7.127, 22.531], [7.79, 4.601, 22.334], [2.54, 4.645, 24.294], [7.811, 4.222, 20.168], [9.543, 6.014, 22.819], [7.803, 9.533, 20.241], [2.385, 3.234, 20.206], [9.597, 8.405, 20.534], [2.664, 1.61, 18.832], [4.33, 4.262, 20.171], [9.542, 4.644, 24.291], [2.575, 0.461, 20.677], [4.291, 9.736, 16.92], [6.043, 9.896, 24.291], [0.729, 4.389, 20.255], [9.653, 7.038, 19.013], [4.293, 3.35, 23.919], [4.046, 8.894, 12.331], [5.168, 1.764, 15.187], [8.112, 5.418, 16.599], [2.603, 5.795, 20.618], [1.592, 3.218, 15.745], [7.975, 9.227, 16.508], [7.865, 8.026, 18.724], [2.381, 8.406, 20.304], [10.01, 2.655, 16.24], [5.376, 1.302, 16.981], [2.473, 8.743, 13.676], [9.758, 10.606, 16.595], [9.379, 1.631, 18.366], [2.18, 10.411, 12.811], [6.033, 8.426, 20.396], [8.53, 3.183, 14.085], [2.64, 6.913, 18.915], [0.439, 8.528, 18.36], [4.245, 5.684, 18.695], [2.786, 8.497, 16.661], [4.227, 8.134, 18.761], [9.175, 1.414, 14.939], [2.577, 0.572, 16.966]]}, "notes_on_the_results": {"known_limit": "Where our DFT code holds a lanthanide's 4f shell in the core, it uses pslibrary's PAW files with an added f projector. That projector was set by agreement with VASP, so a repeat in VASP isn't wholly independent. "}, "run_times": ["melt and quench of 2 cells with the learned potential PET-MAD, 64 runs (167 atoms): 2,079 to 9,464 s each on 4 vCPUs (AMD EPYC, Intel Xeon).", "r²SCAN relaxation in our DFT code, 127 runs (167 atoms): 166 to 764 s each on 16 vCPUs (AMD EPYC, Intel Xeon).", "HSE06 single point in our DFT code, 4 runs (167 atoms): 463 to 773 s each on 16 vCPUs (AMD EPYC)."]}